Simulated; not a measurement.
{"formula": "TiS3", "space_group": "P2_1/m", "property": "phonon-limited carrier mobility", "of": {"carriers": "electrons"}, "method": {"name": "An attempt at the iterated Boltzmann equation with all phonons and electron–phonon matrix elements in PBEsol at the structure given, dipoles and quadrupoles included, on bands that our own script fitted to HSE06's, without spin–orbit coupling", "program": "ABINIT 10.8.3, and our DFT code for HSE06's bands", "known_error": "In our tests it found imaginary phonons in several crystals that exist at 300 K, among them halides of silver and thallium, and cubic perovskites."}, "caution": "Some of these results are doubtful; see the notes after them.", "structure": {"cell": {"a": 4.996, "b": 3.402, "c": 8.818, "beta": 97.44}, "sites": [["Ti", "2e", 0.2155, 0.25, 0.3476], ["S", "2e", 0.0293, 0.25, 0.822], ["S", "2e", 0.6227, 0.25, 0.8254], ["S", "2e", 0.7381, 0.25, 0.4498]], "relaxed_in": "r²SCAN+rVV10", "starting_structure": "a measured one from the Crystallography Open Database"}, "values": {"drift_mobility_300K_cm2_per_V_s": null}, "ground_state": {"method": "r²SCAN+rVV10", "program": "our DFT code", "energy_above_hull_meV_per_atom": 0, "magnetic_order": "none"}, "notes_on_the_results": {"notes": ["No value is given, since the crystal's softest phonons come out imaginary or near zero between the wavevectors that were calculated, either because it is very soft or unstable, or because there are too few of those. PBEsol, which didn't relax this structure and has no long-range dispersion forces, may also be at fault for those phonons.", "The run's numbers follow all the same, and may be far off. Its mobility at 300 K came out at 75 cm²/(V s) as a mean over directions, with principal values of 42, 68 and 110. The imaginary phonons, which reach about 0.48i meV, are left out of the scattering. Real phonons near zero energy scatter too strongly, since nothing here stiffens them as the atoms' own motion would at 300 K.", "The electrons lie in one valley at the zone-boundary point k = (0, 0, 0.5) in the cell's reciprocal vectors. The band's next minimum is 0.31 eV further from the gap, in one valley at the zone-boundary point k = (0.5, 0, −0.5) in the cell's reciprocal vectors.", "Averaged over the electrons at 300 K, their conductivity mass is 0.82 mₑ as a mean over directions and their density-of-states mass 1.17 mₑ. The mobility and that conductivity mass imply that they lose their momentum every 35 fs.", "With PBEsol's gap widened by 0.92 eV to HSE06's, the electronic permittivity is 9.3 and the static one 14.4 as a mean over directions. The difference between their inverses, 0.038, and the polar phonons' energy set how strongly those of long wavelength scatter. The highest phonon has 71 meV. At shorter wavelengths the scattering keeps more of PBEsol's own screening.", "With a third as many wavevectors for the carriers, the mobility is 15% higher, so a finer mesh would probably lower it further.", "Some of its S atoms are bonded to one another. A carrier can trap itself by changing such a bond's length, which this calculation leaves out, and its mobility would then be far lower. PBEsol's direct gap is only 0.19 eV at a valley that holds electrons, so it may mix the valence and conduction states wrongly, and the mobility is rougher than usual.", "The phonon that bends the layers is hard to interpolate, and its speed wasn't corrected, so the scattering by it may be wrong.", "The remaining notes are on the crystal's structure and ground state.", "Learned potentials relaxed some other structures of this formula and put them higher, and DFT didn't calculate them, so one may still be lower.", "In r²SCAN+rVV10, a gap as narrow as this crystal's is often half the real one, or less."]}, "run_times": {"this_property": ["ABINIT, PBEsol search for band valleys with its ground state (8 atoms): 5.8 min on 32 vCPUs (Intel Xeon).", "ABINIT, PBEsol DFPT electron–phonon coupling with its ground state and iterative Boltzmann mobilities, completed despite a soft phonon (8 atoms, 40-point q-mesh, k-meshes up to 22×68×10 near the band edge): 2.6 h on 60 vCPUs (Intel Xeon)."]}}